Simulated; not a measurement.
{"title": "an adsorbed AlH₂ taking H from the terrace, and leaving as AlH₃, on Al(111) with 9 H on the cell's terrace", "sort": "a metal adatom's uptake of a ligand, and its desorption", "process": "chemical etching, by neutral molecules or atoms in a vacuum, with no ions, light or solvent", "equation": "*AlH₂ + *H → AlH₃(g)", "notation": "A star marks an atom or group that is bound to the metal, and (g) one molecule in the gas. The adatom is written with every ligand that touches it, whether or not that also touches the terrace.", "surface": "Al(111), with one Al adatom as *AlH₂, and 9 further H on the terrace in each cell (8.2 per nm²). A learned potential relaxed 240 arrangements, and DFT 3 of the lowest that have just those ligands on the adatom, a further H near it and a whole terrace. The lowest that kept those ligands and the terrace in DFT began the search for paths. But the energies count from a form that r²SCAN+rVV10 puts about 0.11 eV lower. It came from a later check, which compared the minima that DFT had already met with any new ones that a learned potential proposed and DFT relaxed, with the further H at any distance. Another may be lower still.", "series": [{"series": "A metal's adatom takes a ligand from the terrace and desorbs (the metal and its face: Al on Al(111); the atoms of that element that it already has: 2; its other ligands, which are O atoms: 0; the atoms of that element on the cell's terrace: 9)", "what_changes": "the element that it takes", "here": "H"}, {"series": "A metal's adatom takes a ligand from the terrace and desorbs (the metal and its face: Al on Al(111); the element that it takes: H; its other ligands, which are O atoms: 0; the atoms of that element on the cell's terrace: 9)", "what_changes": "the atoms of that element that it already has", "here": 2}, {"series": "A metal's adatom takes a ligand from the terrace and desorbs (the metal and its face: Al on Al(111); the element that it takes: H; the atoms of that element that it already has: 2; its other ligands, which are O atoms: 0)", "what_changes": "the atoms of that element on the cell's terrace", "here": 9}], "method": {"slab": "The slab was cut from the bulk crystal, with 4 atomic layers. The lowest 2 are held at the bulk's places. For this record DFT relaxed all but the 32 held atoms of the slab's 76 (Al₆₅H₁₁), in a periodic cell of 11.28 by 11.28 Å at 120° (1.10 nm²) that is 22.5 Å high.", "dft": "Plane-wave PAW DFT, with a cutoff of 510 eV (around which the plane waves fade out), a 3×3 mesh of k-points centred on Γ, Gaussian smearing of 0.2 eV and a dipole correction. Each gas is one molecule in a box, at the same cutoff. Structures were converged on r²SCAN+rVV10's own forces, to 0.03 eV/Å unless a doubt says otherwise, by our optimiser, in which a learned potential only chooses the next point. Each energy is then a single point with a search for lower electronic states, magnetic ones included. The values in rev-vdW-DF2 and RPBE are such single points on r²SCAN+rVV10's structures, and not those methods' own minima or saddles. RPBE has no dispersion term, so can put a state that dispersion binds, as it does a large adsorbed molecule, far too high.", "search": "Paths were searched with the potential PET-MAD (PET-MAD-S 1.6, learned from r²SCAN without spin), with D3(BJ) added. From 8 choices of reacting atoms it relaxed 443 poses with the bonds half made, tried to climb from 51 of them to saddles, and drove the bonds from 40 other starts, and found 54 paths, repeats included. The choices were of these sorts: with H pulled along the terrace; with H pulled off the terrace. 4 of the lowest paths were then tried in DFT. The record gives the lowest, preferring those without side reactions. Each saddle has a negative curvature in DFT, and was followed down on both sides. A lower path, or another reaction altogether, may exist. Beside those counts, a second search from 70 new starts, with another learned potential, offered DFT no further path.", "zero_point_terms": "They are harmonic, from the vibrations of 11 atoms at and around the reacting bonds, with all the others held.", "warnings": "The optimiser's points go through the program's interface for dynamics, which can warn of a trajectory's energy whenever the search jumps to an unrelated structure. A real change of electronic state at a given structure shows against its single point, and is then listed as a doubt."}, "known_errors": ["This sort of step hasn't been checked against measurements. In a related check of 14 measured bonds of H, O, Cl and I atoms to metals, r²SCAN+rVV10 overbound by a mean 12% (28% in the four with a halogen), where RPBE erred by 5%.", "In 25 such steps whose site and path were searched again, from other seeds and harder, the barrier moved by a mean 0.09 eV (16%). It fell by 0.1 to 0.2 eV in four, and rose by 0.1 to 0.5 eV in six. ", "Energies are electronic ones, extrapolated to no smearing, with no zero-point, thermal or entropy terms and no spin–orbit coupling. They hold for this slab and coverage, and the slab's size wasn't varied for this case.", "The adatom stands for one that a step edge, an ion or earlier etching has supplied, and the cost of making it isn't included. Real metals often etch through a thicker reacted layer, or as dimers and trimers, which weren't calculated."], "reacting_bonds": {"mechanism_searched": "The adatom binds one more H, which may also stay bound to the terrace. The path ends at the adsorbed AlH₃, if that has a minimum, and the desorption is then given only as an energy.", "bonds_to_form": ["Al65–H71"], "bonds_free_to_break_or_stay": ["Al54–H71", "Al50–H71"]}, "outcome": "One saddle was found on the path. The step's largest rise is from the surface before the step to the products apart. The terrace also rebuilds, with Al50 moving by over 1.1 Å, and the path's values include that. The barrier counts from before a move of 1.9 Å to the path's start, whose own saddle wasn't located. At the path's end the new ligand is on 1 terrace atom.", "values": [{"quantity": "barrier, on a path with further reactions", "definition": "The energy of the saddle less that of the surface before the step. The path itself starts 0.17 eV above the latter, and no barrier between those two was calculated.", "eV": {"r²SCAN+rVV10": 0.2, "rev-vdW-DF2": 0.01, "RPBE": 0.07}, "agreement": "The slab's 2 methods with dispersion span 0.19 eV, or 95% of r²SCAN+rVV10's value.", "zero_point_term_to_add_eV": {"r²SCAN+rVV10": -0.03}}, {"quantity": "reverse barrier, on a path with further reactions", "definition": "The energy of the saddle less that of the path's end.", "eV": {"r²SCAN+rVV10": 0.16, "rev-vdW-DF2": 0.19, "RPBE": 0.18}, "agreement": "The slab's 2 methods with dispersion span 0.03 eV, or 19% of r²SCAN+rVV10's value.", "zero_point_term_to_add_eV": {"r²SCAN+rVV10": -0.03}}, {"quantity": "largest rise", "definition": "Each method's own largest rise from one state to a later one, between the reactants and the products, among the states that it calculated. In r²SCAN+rVV10 it's from the surface before the step to the products apart.", "eV": {"r²SCAN+rVV10": 0.8, "rev-vdW-DF2": 0.86, "RPBE": 0.34}, "agreement": "The slab's 2 methods with dispersion span 0.06 eV, or 7% of r²SCAN+rVV10's value.", "zero_point_term_to_add_eV": {"r²SCAN+rVV10": -0.08}}, {"quantity": "reaction energy", "definition": "The energy of the products apart less that of the surface before the step. It's negative where the step releases energy. The surface after is the lowest of 6 relaxed forms.", "eV": {"r²SCAN+rVV10": 0.8, "rev-vdW-DF2": 0.69, "RPBE": 0.22}, "agreement": "The slab's 2 methods with dispersion agree on the sign, and span 0.11 eV, or 14% of r²SCAN+rVV10's value. RPBE, without dispersion, has the same sign as r²SCAN+rVV10.", "zero_point_term_to_add_eV": {"r²SCAN+rVV10": -0.08}}, {"quantity": "reaction energy before anything leaves", "definition": "The energy of the path's end less that of the surface before the step. The path's end may not be the adsorbed product's lowest form.", "eV": {"r²SCAN+rVV10": 0.04, "rev-vdW-DF2": -0.17, "RPBE": -0.12}, "agreement": "The slab's 2 methods with dispersion disagree on the sign, and span 0.21 eV. RPBE, without dispersion, has the opposite sign to r²SCAN+rVV10.", "zero_point_term_to_add_eV": {"r²SCAN+rVV10": 0.0}}, {"quantity": "desorption energy of what leaves", "definition": "The energy of the products apart less that of the path's end. It includes the surface's relaxation afterwards, and no barrier to it was searched for. The path's end may not be the adsorbed product's lowest form.", "eV": {"r²SCAN+rVV10": 0.77, "rev-vdW-DF2": 0.86, "RPBE": 0.34}, "agreement": "The slab's 2 methods with dispersion agree on the sign, and span 0.09 eV, or 12% of r²SCAN+rVV10's value. RPBE, without dispersion, has the same sign as r²SCAN+rVV10.", "zero_point_term_to_add_eV": {"r²SCAN+rVV10": -0.08}}, {"quantity": "reaction energy to the lowest adsorbed product found", "definition": "The energy of the lowest adsorbed product found, less that of the surface before the step. It came from a later check, which compared the minima that DFT had already met with any new ones that a learned potential proposed and DFT relaxed. No path to it is given. In it the adatom is on 3 terrace atoms, and has H at 1.58 Å (clear of the terrace), H at 1.70 Å (on 1 terrace atom) and H at 1.71 Å (on 1 terrace atom).", "eV": {"r²SCAN+rVV10": -0.6, "rev-vdW-DF2": -0.51, "RPBE": -0.57}, "agreement": "The slab's 2 methods with dispersion agree on the sign, and span 0.09 eV, or 15% of r²SCAN+rVV10's value. RPBE, without dispersion, has the same sign as r²SCAN+rVV10."}, {"quantity": "desorption energy from the lowest adsorbed product found", "definition": "The energy of the products apart less that of this adsorbed product. No barrier to it was searched for.", "eV": {"r²SCAN+rVV10": 1.4, "rev-vdW-DF2": 1.2, "RPBE": 0.78}, "agreement": "The slab's 2 methods with dispersion agree on the sign, and span 0.20 eV, or 14% of r²SCAN+rVV10's value. RPBE, without dispersion, has the same sign as r²SCAN+rVV10."}], "notes": ["In the surface after the step the other adsorbed H atoms are in the lowest arrangement that was relaxed for this record, so the energies to the gas include their rearranging."], "states": {"about": "All of these are r²SCAN+rVV10's, unless a key names another method. An atom's number is its place in the cell, and a bonded neighbour is any atom within about 1.3 times the sum of the covalent radii, which at a saddle can be a mere contact. Energies count from the surface before the step, with any arriving gas far away. An imaginary wavenumber is from DFT's curvature along a direction that the optimiser's model gave, so its size is a lower limit. Stiff vibrations are the harmonic ones above 1300 cm⁻¹, of the atoms around the reacting bonds alone. Bader's charges are left out where their basins were doubtful, and on a slab with covalent bonds between like atoms, where their signs can mislead. Löwdin's are on another scale, and are too positive by the electrons that their orbitals miss, as their mean shows. Where a molecule has no bound empty level, its LUMO is a state of its box. The dipole is the whole cell's, and is positive where its positive end is on top.", "in_order": [{"state": "the surface before the step", "is": "a minimum", "energy_eV": 0.0, "lengths_Å": {"Al65–H71": 3.61, "Al54–H71": 1.85, "Al50–H71": 1.74}, "stiff_vibrations_per_cm": [1403, 1751, 1909], "bonded_neighbours_Å": {"Al50": "H71 1.74, H72 1.77, H68 1.88, H76 1.89, Al61 2.71, Al62 2.73, Al54 2.92, Al51 2.93, Al34 2.98, Al33 2.99, Al49 3.04", "Al54": "H71 1.85, 9 Al at 2.72 to 2.94", "Al65": "H66 1.58, H67 1.71, Al52 2.60, Al49 2.64, Al53 2.71", "H71": "Al50 1.74, Al54 1.85"}, "loewdin_charges_e": {"Al50": 0.41, "Al54": 0.16, "Al65": 0.44, "H71": -0.13, "mean of all atoms": 0.05}, "work_function_eV": 4.63, "dipole_e_Å": -0.31}, {"state": "the path's start", "is": "a minimum", "energy_eV": 0.17, "lengths_Å": {"Al65–H71": 3.52, "Al54–H71": 3.56, "Al50–H71": 1.6}, "other_bonds_since_the_reactants": "Al47–Al59, Al51–H70, Al51–H74, Al53–H69, Al53–H73, Al54–H69, Al58–H69, Al61–H72 and 1 more formed, and Al33–Al50, Al34–Al50, Al50–Al62, Al50–H68, Al55–H76, Al59–H69, Al62–H72, Al62–H73 and 1 more parted"}, {"state": "the saddle", "is": "a saddle", "energy_eV": 0.2, "lengths_Å": {"Al65–H71": 2.67, "Al54–H71": 3.49, "Al50–H71": 1.62}, "angles_deg": {"Al54–H71–Al65": 77, "Al50–H71–Al65": 93}, "imaginary_wavenumber_per_cm": 197, "stiff_vibrations_per_cm": [1397, 1490, 1751, 1911], "bonded_neighbours_Å": {"Al50": "H71 1.62, H72 1.75, H76 1.77, Al49 2.69, Al54 2.79, Al61 2.94", "Al54": "H69 1.90, 9 Al at 2.65 to 2.99", "Al65": "H66 1.58, H67 1.70, Al49 2.58, Al52 2.76, Al53 2.78", "H71": "Al50 1.62"}, "loewdin_charges_e": {"Al50": 0.42, "Al54": 0.1, "Al65": 0.47, "H71": -0.15, "mean of all atoms": 0.05}, "work_function_eV": 4.43, "dipole_e_Å": -0.15, "other_bonds_since_the_reactants": "Al47–Al59, Al51–H70, Al51–H74, Al53–H69, Al53–H73, Al54–H69, Al58–H69, Al61–H72 and 1 more formed, and Al33–Al50, Al34–Al50, Al50–Al62, Al50–H68, Al51–Al52, Al55–H76, Al59–H69, Al62–H72 and 2 more parted"}, {"state": "the path's end", "is": "a minimum", "energy_eV": 0.04, "lengths_Å": {"Al65–H71": 1.8, "Al54–H71": 3.43, "Al50–H71": 1.75}, "stiff_vibrations_per_cm": [1303, 1362, 1518, 1911], "bonded_neighbours_Å": {"Al50": "H72 1.73, H76 1.75, H71 1.75, Al49 2.67, Al54 2.73, Al65 2.86, Al61 2.89", "Al54": "H69 1.91, 9 Al at 2.66 to 2.96", "Al65": "H66 1.58, H67 1.69, H71 1.80, Al49 2.61, Al53 2.86, Al50 2.86, Al52 3.12", "H71": "Al50 1.75, Al65 1.80"}, "loewdin_charges_e": {"Al50": 0.44, "Al54": 0.08, "Al65": 0.52, "H71": -0.16, "mean of all atoms": 0.05}, "work_function_eV": 4.25, "dipole_e_Å": -0.04, "other_bonds_since_the_reactants": "Al50–Al65, Al51–H70, Al51–H74, Al53–H69, Al53–H73, Al54–H69, Al58–H69, Al61–H72 and 1 more formed, and Al33–Al50, Al34–Al50, Al50–Al62, Al50–H68, Al51–Al52, Al55–H76, Al59–H69, Al62–H72 and 2 more parted"}, {"state": "the surface after the step", "is": "a minimum", "bonded_neighbours_Å": {"Al50": "9 Al at 2.75 to 2.89", "Al54": "9 Al at 2.68 to 3.01"}, "loewdin_charges_e": {"Al50": 0.08, "Al54": 0.07, "mean of all atoms": 0.05}, "work_function_eV": 4.65, "dipole_e_Å": -0.34}, {"state": "the leaving gas", "is": "a molecule of AlH₃", "lengths_Å": {"Al65–H71": 1.58}, "stiff_vibrations_per_cm": [1937, 1940, 1941], "bonded_neighbours_Å": {"Al65": "H67 1.58, H66 1.58, H71 1.58", "H71": "Al65 1.58"}, "bader_charges_e": {"Al65": 2.27, "H71": -0.76}, "loewdin_charges_e": {"Al65": 0.77, "H71": -0.2, "mean of all atoms": 0.04}, "homo_lumo_gap_eV": {"r²SCAN+rVV10": 5.46}}]}, "structures": {"about": "Positions in Å of the reacting groups and the atoms that hold them, with the vacuum along +z. The minima and saddles are r²SCAN+rVV10's. The slab is periodic in its plane, so two bonded atoms may be printed a cell apart.", "the path's start": "Al49 0.11 6.67 12.80; Al50 -0.85 8.65 14.44; Al52 1.29 4.13 12.85; Al53 2.95 6.44 13.25; Al54 1.43 9.02 12.85; Al65 1.02 5.60 15.00; H66 0.58 5.31 16.50; H67 2.55 6.35 14.98; H71 -0.31 8.72 15.94", "the saddle": "Al49 0.09 6.64 12.72; Al50 -0.80 8.49 14.45; Al52 1.29 4.17 12.89; Al53 2.91 6.45 13.27; Al54 1.42 9.01 12.85; Al65 0.87 5.84 15.05; H66 0.53 5.28 16.49; H67 2.44 6.48 15.01; H71 -0.10 8.18 15.87", "the path's end": "Al49 0.08 6.58 12.69; Al50 -0.80 8.46 14.36; Al52 1.30 4.17 12.87; Al53 2.85 6.48 13.30; Al54 1.41 9.02 12.86; Al65 0.73 6.18 15.18; H66 0.47 5.16 16.37; H67 2.36 6.58 15.08; H71 0.02 7.75 15.73"}, "run_times": ["search for an adatom's site with the learned potential PET-MAD and D3(BJ), 2 runs (76 atoms): 740 to 1,025 s each on 16 vCPUs (AMD EPYC).", "r²SCAN+rVV10 relaxation, with the learned potential PET-MAD choosing the steps, 16 runs (72 to 76 atoms): 42 to 169 s each on 16 vCPUs (AMD EPYC, AMD EPYC 9755, Intel Xeon, Intel Xeon Platinum 8488C).", "r²SCAN+rVV10 single point, with a search for lower electronic states, 19 runs (72 to 76 atoms): 85 to 595 s each on 16 vCPUs (AMD EPYC, AMD EPYC 9755, Intel Xeon, Intel Xeon 6975P-C, Intel Xeon Platinum 8375C).", "r²SCAN+rVV10 relaxations of a molecule in the DFT code, from several shapes and spins (4 atoms): 35 s on 8 vCPUs (AMD EPYC).", "starts for a second search with the learned potential PET-MAD and D3(BJ), 2 runs (76 atoms): 187 to 193 s each on 8 vCPUs (AMD EPYC, Intel Xeon).", "searches for saddles and their ends with a learned potential, and not DFT, 2 runs (76 atoms): 34 to 61 s each on one shared H100.", "single points on a second search's paths with the learned potential PET-MAD and D3(BJ), 2 runs (76 atoms): 67 to 82 s each on 4 vCPUs (Intel Xeon).", "search for the step's paths with the learned potential PET-MAD and D3(BJ), 2 runs (76 atoms): 889 to 2,205 s each on 16 vCPUs (AMD EPYC).", "r²SCAN+rVV10 search for saddles and their ends in the DFT code, with the learned potential PET-MAD choosing the steps (76 atoms): 759 s on 16 vCPUs (AMD EPYC).", "relaxations with the learned potential PET-MAD and D3(BJ) (72 atoms): 1,239 s on 8 vCPUs (AMD EPYC).", "r²SCAN+rVV10 relaxation of a molecule in the DFT code, with the learned potential PET-MAD choosing the steps, 2 runs (4 atoms): 17 to 23 s each on 8 vCPUs (AMD EPYC).", "r²SCAN+rVV10 single point of a molecule in the DFT code, with a search for lower electronic states, 2 runs (4 atoms): 23 to 27 s each on 8 vCPUs (AMD EPYC, Intel Xeon).", "rev-vdW-DF2 single point of a molecule in the DFT code, with a search for lower electronic states (4 atoms): 11 s on 8 vCPUs (AMD EPYC).", "RPBE single point of a molecule in the DFT code, with a search for lower electronic states (4 atoms): 5 s on 8 vCPUs (AMD EPYC).", "rev-vdW-DF2 single point, with a search for lower electronic states, 2 runs (76 atoms): 136 to 183 s each on 16 vCPUs (AMD EPYC 9755).", "RPBE single point, with a search for lower electronic states, 2 runs (76 atoms): 102 to 107 s each on 16 vCPUs (AMD EPYC 9755).", "rev-vdW-DF2 single points on 3 structures in the DFT code, with a search for lower electronic states (76 atoms): 563 s on 16 vCPUs (Intel Xeon).", "RPBE single points on 3 structures in the DFT code, with a search for lower electronic states (76 atoms): 166 s on 16 vCPUs (AMD EPYC).", "r²SCAN+rVV10 force constants by finite differences in the DFT code, 4 runs (72 to 76 atoms): 440 to 1,139 s each on 16 vCPUs (AMD EPYC, AMD EPYC 9755, Intel Xeon).", "r²SCAN+rVV10 force constants by finite differences in the DFT code (4 atoms): 45 s on 8 vCPUs (AMD EPYC)."]}